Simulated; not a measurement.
{"formula": "BaPdTeO6", "space_group": "P312", "property": "point defect", "of": {"defect": "Te on Pd's site"}, "method": {"name": "HSE06 supercell at one k-point, with the atoms held where r²SCAN left them after a search in PBEsol, and corrected for its size", "program": "VASP 6.6.1, with our DFT code for the band gap and the permittivities, and pydefect 0.10.1 for the correction"}, "notes": ["Charges from +2 to 0 were calculated, in a supercell of 72 atoms whose images lie 10.4 Å apart. There, at one mean-value k-point, away from Γ, VASP relaxed ten defect structures with PBEsol, and then, with r²SCAN, the best at each charge that the defect held. A relaxation stops, often at its first step in the second functional, once it is predicted to gain under 4 meV more in the first or 8 meV in the second, and that gain is counted. One that runs out of steps may have up to 50 meV left. The size correction (after Kumagai and Oba) uses a static permittivity of 7.7 to 11.4 by axis.", "Only the nearest neighbours are listed, so longer bonds may be left out.", "In such a compound of Pd, HSE06's gap may be too wide as well as too narrow, and the levels' depths err with it.", "The remaining notes are on the crystal's structure and ground state.", "In our tests on compounds of Rh, Ir, Pd, Pt or Au with oxygen or a halogen, the gap in r²SCAN was typically 30 to 50% narrower than HSE06's, which may itself be too wide."], "caution": "Some of these results are doubtful; see the notes after them.", "structure": {"cell": {"a": 5.22, "c": 5.841}, "sites": [["Ba", "1a", 0, 0, 0], ["Pd", "1d", "1/3", "2/3", 0.5], ["Te", "1f", "2/3", "1/3", 0.5], ["O", "6l", 0.3798, 0.0095, 0.6873]], "relaxed_in": "r²SCAN", "starting_structure": "a calculated one from the Alexandria database"}, "values": {"host_band_gap_eV": 3.32, "stable_charges": [2, 0], "further_charges_may_be_stable": true, "transition_levels": [{"charges": "+2/0", "above_valence_band_eV": 2.24, "below_conduction_band_eV": 1.08}]}, "ground_state": {"method": "r²SCAN", "program": "our DFT code", "energy_above_hull_meV_per_atom": 0, "magnetic_order": "none"}, "notes_on_the_results": {"notes": ["VASP then ran HSE06 on three of the defect's structures and on the perfect cell, with the atoms held. Those are the states that were stable in r²SCAN or might become so, and the hybrid hasn't tested any other charge. The valence-band top is the perfect cell's highest level, moved by r²SCAN's step from its k-point to the true top, and the gap of 3.3 eV is HSE06's by our DFT code. These values leave out spin–orbit coupling, which narrows the ground state's gap by 0.05 eV.", "As the Fermi level rises through the gap, the defect's charge goes from +2 to 0. (+2/0) lies 2.24 eV above the valence-band top and 1.08 eV below the conduction-band bottom. It takes more than one electron at once, but there the charge +1 lies 0.08 eV higher, so near that a negative U isn't shown. No negative state was found to be stable in the gap.", "Counting from the valence-band top, the study from r²SCAN's energies, in the same gap, has (+2/0) at 2.27 eV.", "At a charge of +2, it has 6 O at 1.94 Å, where Pd had 6 O at 2.01 Å. At a charge of 0, it has 6 O at 2.03 to 2.31 Å, where Pd had 6 O at 2.01 Å.", "No run was made at a negative charge, since the search stops where PBEsol shows no level of the defect's own for more electrons, so such a state isn't ruled out."], "on_the_method": {"known_error": "This sort of defect wasn't checked systematically, but donors' levels deeper than 0.1 eV were 0.3 eV from measured ones on average, and anion vacancies' 0.5 eV."}}, "run_times": {"this_property": ["Our DFT code, r²SCAN single point (9 atoms, 81 k-points): 12 s on 4 vCPUs (Intel Xeon).", "Our DFT code, HSE06 single point with band energies (9 atoms, 81 k-points, bands at 1 k-point): 19 s on 16 vCPUs (AMD EPYC).", "Our DFT code, r²SCAN single point with band energies (9 atoms, 180 k-points, bands at 4 k-points): 16 s on 4 vCPUs (Intel Xeon).", "Our DFT code, r²SCAN DFPT Γ-point phonons, permittivity and Born charges with their ground state (9 atoms, 5×5×5 k-mesh, further k-points of its own for the field's response): 25 s on 16 vCPUs (AMD EPYC).", "pydefect, finite-size charge corrections, 10 runs: 2 to 3 s each on 4 vCPUs, summing to 21 s.", "Its runs, timed or not, include those on the perfect crystal, and the semilocal search for the defect's structures."]}}